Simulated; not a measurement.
{"formula": "InTaO4", "space_group": "P2/c", "property": "the elastic constants, and the bulk, shear and Young's moduli", "method": {"name": "small strains, starting from the crystal as relaxed in PBE+D3", "program": "our DFT code", "run_in": "PBE+D3", "as_run": ["Our DFT code strained the relaxed crystal, in PBE+D3."], "in_general": "The cell is strained slightly along each independent direction, its atoms are relaxed, and the elastic constants are read from the stresses, in the ground state's own method and magnetic order. The moduli are Hill's means for a dense polycrystal at 0 K. They say how a perfect crystal gives at first, and nothing of when it yields or breaks. Our DFT code, VASP or ABINIT gives the forces and stresses, and our own scripts fit the constants to them. Outside our DFT code they also relax the atoms, and they correct VASP's stress for its cutoff."}, "notes": ["Our DFT code strained the relaxed crystal, in PBE+D3."], "values": {"bulk_modulus_in_GPa": 173, "shear_modulus_in_GPa": 69, "Young's_modulus_in_GPa": 184}, "structure": {"cell": {"a": 4.859, "b": 5.838, "c": 5.192, "beta": 91.31}, "sites": [["In", "2e", 0, 0.1773, 0.25], ["Ta", "2f", 0.5, 0.6725, 0.25], ["O", "4g", 0.2413, 0.1203, 0.5994], ["O", "4g", 0.2853, 0.3976, 0.0631]], "relaxed_in": "PBE+D3", "starting_structure": "a measured one from the Crystallography Open Database"}, "notes_on_the_results": {"notes": ["Elastic constants in GPa (atoms relaxed under strains of about 1%, x along a and y in the plane of a and b): C₁₁ = 248, C₁₂ = 144, C₁₃ = 142, C₂₂ = 242, C₂₃ = 108, C₃₃ = 286, C₄₄ = 73.6, C₅₅ = 88.3, C₆₆ = 67.7, C₁₅ = 4.0, C₂₅ = −5.9, C₃₅ = 18.4, C₄₆ = −9.1.", "A polycrystal, by Hill's mean: bulk modulus 173 GPa, shear modulus 69.4 GPa, Young's modulus 184 GPa, Poisson's ratio 0.32."]}, "run_times": {"this_calculation": ["Our DFT code, PBE+D3 relaxation in a fixed cell for the elastic constants, 5 runs (12 atoms, 120 k-points): from 5 s (1 step) to 68 s (8 steps) on 4 vCPUs, summing to 3.0 min.", "Our DFT code, PBE+D3 relaxation in a fixed cell for the elastic constants, 4 runs (12 atoms, 120 k-points): from 8 s (6 steps) to 30 s (8 steps) on 16 vCPUs, summing to 65 s.", "Together these used 29 vCPU-minutes."]}}